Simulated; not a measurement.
{"formula": "Ga2O3", "space_group": "R3m", "property": "electric field gradients and quadrupole couplings", "method": {"name": "r²SCAN", "program": "dft", "known_error": "In our tests on 74 crystals, 83 quadrupole couplings of various elements lay typically 10% from the measured ones, and within 25% four times in five, though small ones can be far off."}, "notes": ["The gradients are for atoms at rest. Vzz is the tensor's principal value of largest size. A coupling is the size of eQVzz/h, for the isotope's tabulated quadrupole moment Q (Stone, IAEA, INDC(NDS)-0833, 2021). A site's number counts its element's sites in the structure's order.", "The remaining notes are on the crystal's structure and ground state.", "The gap in r²SCAN is typically 20 to 30% too narrow, by our tests."], "caution": "The crystal's structure or ground state is in some doubt; see the notes after the results.", "values": {"sites": {"Ga1": {"Vzz_1e21_V_per_m2": 2.1, "asymmetry": 0.0, "Vzz_axis": "along c (towards a neighbouring O)", "isotope": "69Ga", "quadrupole_coupling_size_MHz": 8.67, "highest_NQR_line_MHz": 4.33}, "Ga2": {"Vzz_1e21_V_per_m2": 4.62, "asymmetry": 0.0, "Vzz_axis": "along c", "isotope": "69Ga", "quadrupole_coupling_size_MHz": 19.1, "highest_NQR_line_MHz": 9.55}, "O1": {"Vzz_1e21_V_per_m2": -0.46, "asymmetry": 0.0, "isotope": "17O", "quadrupole_coupling_size_MHz": 0.282, "highest_NQR_line_MHz": 0.085}, "O2": {"Vzz_1e21_V_per_m2": -12.2, "asymmetry": 0.0, "isotope": "17O", "quadrupole_coupling_size_MHz": 7.53, "highest_NQR_line_MHz": 2.26}, "O3": {"Vzz_1e21_V_per_m2": -0.88, "asymmetry": 0.0, "isotope": "17O", "quadrupole_coupling_size_MHz": 0.545, "highest_NQR_line_MHz": 0.163}}}, "structure": {"cell": {"a": 3.141, "c": 17.895}, "sites": [["Ga", "3a", 0, 0, 0], ["Ga", "3a", 0, 0, 0.5002], ["O", "3a", 0, 0, 0.1117], ["O", "3a", 0, 0, 0.6648], ["O", "3a", 0, 0, 0.8861]], "relaxed_in": "r²SCAN", "starting_structure": "a calculated one from the Alexandria database"}, "ground_state": {"method": "r²SCAN", "program": "dft", "energy_above_hull_meV_per_atom": 87, "magnetic_order": "none"}, "notes_on_the_results": {"notes": ["By Löwdin's projections, Ga1's p orbital along the axis of Vzz holds 0.45 electrons, and the two across it 0.41 each on average; Ga2's p orbital along the axis of Vzz holds 0.39 electrons, and the two across it 0.42 each on average. These counts move charge from anions to cations, so they compare only between sites with like neighbours, and to about 0.03 electron. In our tests an imbalance of under 0.2 electron followed the gradient poorly.", "The remaining notes are on the crystal's structure and ground state.", "The crystal lies 87 meV per atom above another structure of this formula, a measured one (COD 2004987) in space group C2/m."]}, "run_times": {"this_property": ["r²SCAN single point with electric field gradients (5 atoms, 864 k-points): 6 s on 4 vCPUs (AMD EPYC).", "r²SCAN single point (5 atoms, 864 k-points): 8 s on 4 vCPUs (AMD EPYC).", "Together these used 56 vCPU-seconds."]}}